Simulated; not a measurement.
{"formula": "UNiGe", "space_group": "Pnma", "property": "orbital make-up of the electronic states", "method": {"name": "r²SCAN, with Löwdin's projections of the states", "program": "our DFT code", "known_error": "In our tests on 61 crystals, our DFT code and VASP agreed within 0.05 eV on a centre and 1 point on a share nine times in ten, but another choice of orbitals often changes a share by 10 to 60% of itself, and typically moves a centre by 0.1 eV, or by 0.3 for an early metal's d and 0.7 for a metal's p."}, "notes": ["Our DFT code projects the states on free atoms' orbitals, made orthogonal by Löwdin's method, and our own script averages over energy, so counts and shares are approximate.", "A shell's centre is the mean energy of the middle 80% of its filled states, over all its element's atoms, and its marks are the means around their 10% and 90% points. Its count includes its share of the bonds, so a formally empty shell has one too.", "Energies are from the Fermi level, and states are counted down to −12 eV, or −17 for U 6d, Ge 4s and Ge 4p. A shell may have gaps between its marks, so its centre is a mean and needn't be a level. Weight in a distant band can pull a mark far out, and the centre too.", "In reality the 5f states of U are much changed by spin–orbit coupling and by correlation, which are left out, so their figures are only a rough guide.", "Densities of states are of both spins, and are converged to about 5%, except beside narrow peaks and in dips. Those at the Fermi level are averaged over about 0.1 eV, so beside a steep edge they take in its tail.", "The rest of the states lies in shells that aren't named, such as most elements' outer s, or in no orbital, as between the atoms. Most metals' empty p shells aren't projected on, so their neighbours' counts and shares take in part of that weight.", "The d shell of U is wide enough to take in part of the neighbours' states, so its weight in the filled states and at the Fermi level can be too high.", "The remaining notes are on the crystal's structure and ground state.", "A partly filled 5f shell has several states in r²SCAN, and a calculation can end in one that is up to 0.1 eV per atom above the lowest, with another gap and another ranking of the magnetic orders. In our tests, r²SCAN's volumes for metals with moments on uranium ran from 4% too small to 7% too large.", "DFT can miss strong correlation in the 5f bands of uranium, so the real states at the Fermi level may be quite different.", "r²SCAN can give a metal moments that are too large, or that the real one lacks, and can choose the wrong order."], "caution": "The crystal's structure or ground state is in some doubt; see the notes after the results.", "structure": {"cell": {"a": 7.085, "b": 4.296, "c": 7.061}, "sites": [["U", "4c", 0.0166, 0.25, 0.2101], ["Ni", "4c", 0.3011, 0.25, 0.9231], ["Ge", "4c", 0.1987, 0.25, 0.5925]], "relaxed_in": "r²SCAN", "starting_structure": "a calculated one from the Materials Project"}, "values": {"filled_shells": {"U 6d": {"electrons_per_atom": 2.8, "centre_eV": -3.15, "lower_mark_eV": -8.1, "upper_mark_eV": -0.7}, "U 5f": {"electrons_per_atom": 2.9, "centre_eV": -0.88, "lower_mark_eV": -2.5, "upper_mark_eV": -0.3}, "Ni 3d": {"electrons_per_atom": 8.8, "centre_eV": -2.26, "lower_mark_eV": -3.4, "upper_mark_eV": -1.1}, "Ge 4s": {"electrons_per_atom": 1.2, "centre_eV": -9.01, "lower_mark_eV": -9.7, "upper_mark_eV": -5.8}, "Ge 4p": {"electrons_per_atom": 2.8, "centre_eV": -3.01, "lower_mark_eV": -4.9, "upper_mark_eV": -0.8}}, "states_at_the_fermi_level_per_eV_per_atom": 0.67, "mean_states_per_eV_per_atom_in_ranges_from_the_fermi_level": {"−1.5 to 0 eV": 1.16, "−0.3 to 0 eV": 0.55, "0 to 0.3 eV": 0.8, "0 to 1.5 eV": 1.38}, "shares_at_the_fermi_level_percent": {"U 5f": 63, "U 6d": 16, "Ni 3d": 14, "Ge 4p": 4, "the rest": 2}, "states_at_the_fermi_level_per_eV_per_atom_of_its_element": {"U 6d": 0.33, "U 5f": 1.27, "Ni 3d": 0.28, "Ge 4s": 0.004, "Ge 4p": 0.085}}, "ground_state": {"method": "r²SCAN", "program": "our DFT code", "energy_above_hull_meV_per_atom": 0, "magnetic_order": "antiferromagnetic"}, "notes_on_the_results": {"notes": ["Within 1.5 eV of the Fermi level the density of states, per eV and atom and averaged over about 0.1 eV, is highest (2.03) at +1.20 eV. Within 1.5 eV of the Fermi level it is lowest (0.50) at −0.15 eV.", "The remaining notes are on the crystal's structure and ground state.", "The ground state's moments on uranium are the spins alone, without the orbital moments that spin–orbit coupling brings. The real moments on uranium, and their order, may be quite different, and in many such metals they vanish.", "Against the structure on which the magnetic orders were first compared, the lowest one's relaxation strains the crystal by up to 1.2% and shifts atoms by up to 0.12 Å."]}, "run_times": {"this_property": ["Our DFT code, r²SCAN single point with density of states (24 atoms, 100 k-points, 800-point k-mesh for the density of states, spin-polarised): 7.7 min on 16 vCPUs (AMD EPYC)."]}}